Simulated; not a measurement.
{"formula": "YTe3", "space_group": "Cmcm", "property": "relaxed structure and ground state", "method": {"name": "PBE0", "program": "dft", "in_general": "The crystal is relaxed with density functional theory in a plane-wave PAW code, using PBE0, a hybrid functional with a quarter of exact exchange, with spin. DFT starts from a learned potential's guess (PET-MAD or PET-OMat) where that lies near the starting structure, and from the starting structure too where the guess goes far. A few collinear magnetic orders are tried wherever a moment survives, and the relaxation keeps the starting symmetry unless such an order lowers it. All this is at 0 K, for perfectly ordered crystals, without zero-point energy, spin–orbit coupling, a Hubbard U or long-range dispersion forces. Here r²SCAN relaxes each crystal first and searches its magnetic orders. PBE0 then relaxes it again on a coarser k-mesh, and its energy is corrected to the usual mesh by the change that r²SCAN shows between the two. In HSE06, where we tested it, that leaves an error of about 2 meV per atom in an insulator, and up to 20 in a metal. Where both functionals give a crystal no moments and a gap of over 0.15 eV, and r²SCAN shows that the coarser mesh displaces its structure, that is corrected in the same way."}, "notes": ["PBE0 began from r²SCAN's result, and ran on a coarser k-mesh. Its energy is corrected to the usual mesh by the change that r²SCAN shows between the two, which in a metal leaves it uncertain by 5 to 20 meV per atom."], "values": {"volume_Å3_per_atom": 30.44, "density_g_per_cm3": 6.43, "formation_energy_eV_per_atom": -1.051, "band_gap_eV": 0.0, "magnetic_order": "none"}, "structure": {"cell": {"a": 4.295, "b": 26.263, "c": 4.319}, "sites": [["Y", "4c", 0, 0.1718, 0.25], ["Te", "4c", 0, 0.293, 0.25], ["Te", "4c", 0, 0.5761, 0.25], ["Te", "4c", 0, 0.9236, 0.25]], "relaxed_in": "PBE0", "starting_structure": "a calculated one from the Materials Project", "before_relaxation": {"space_group": "Cmcm", "cell": {"a": 4.337, "b": 26.363, "c": 4.338}, "sites": [["Y", "4c", 0, 0.1716, 0.25], ["Te", "4c", 0, 0.2932, 0.25], ["Te", "4c", 0, 0.5756, 0.25], ["Te", "4c", 0, 0.9244, 0.25]]}}, "notes_on_the_results": {"notes": ["Relaxed YTe₃: space group Cmcm, 8 atoms in the primitive cell, 30.44 Å³ per atom, 6.43 g/cm³", "Neighbours: Y has 9 Te (5 at 3.18, 2 at 3.30 and 2 at 3.31 Å). Te1 has 5 Y at 3.18 Å. Te2 has 4 Te at 3.05 Å and 2 Y at 3.30 Å. Te3 has 4 Te at 3.05 Å and 2 Y at 3.31 Å.", "The strongest bonds, judged by their lengths, form layers, and the shortest contact between those is Te–Te at 4.54 Å.", "Formation energy: −1.051 eV per atom, from hcp Y (space group P6_3/mmc, ferromagnetic in the lowest state that our search found in PBE0, unlike the real metal) and trigonal Te (space group P3_121).", "Magnetism: no moments. No lower state with moments came from a search in r²SCAN.", "r²SCAN had relaxed the crystal to 30.92 Å³ per atom.", "Band gap (PBE0): none, so it is a metal."]}, "run_times": {"this_calculation": ["r²SCAN single point, 6 runs (8 atoms): from 5 s (72 k-points) to 13 s (480 k-points) on 4 vCPUs (AMD EPYC), summing to 50 s.", "r²SCAN relaxation, 2 runs (8 atoms): 14 s (144 k-points, 7 steps) and 16 s (480 k-points, 6 steps) on 16 vCPUs (AMD EPYC).", "PBE0 relaxation (8 atoms, 72 k-points, 5 steps): 5.5 min on 16 vCPUs (AMD EPYC).", "Together these used 99 vCPU-minutes."]}}